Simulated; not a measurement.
{"formula": "TaAl3", "space_group": "I4/mmm", "property": "Bader charges", "method": {"name": "r²SCAN, with Bader's analysis of the density", "program": "our DFT code", "known_error": "In our tests on over 100 crystals, our DFT code's and VASP's mean charges of an element differed by 0.01 e in the median, and by about 0.3 e at most, in perchlorates, where our DFT code's match a calculation with all the electrons."}, "notes": ["A Bader charge is not an oxidation state: in a salt it's usually smaller, and in an alloy it also counts how the atoms share the space.", "Our own script averages the atoms' charges, and gives any maximum of the density on a bond between two like atoms of a non-metal or metalloid to those atoms.", "Electrons between the atoms, as in an electride, count as an atom's unless the density has a maximum there.", "The values leave out spin–orbit coupling."], "structure": {"cell": {"a": 3.836, "c": 8.504}, "sites": [["Ta", "2a", 0, 0, 0], ["Al", "2b", 0, 0, 0.5], ["Al", "4d", 0, 0.5, 0.25]], "relaxed_in": "r²SCAN", "starting_structure": "a measured one from the Crystallography Open Database"}, "values": {"mean_charges_e": {"Ta": -1.25, "Al": 0.42}, "mean_basin_volumes_Å3": {"Ta": 24.1, "Al": 12.8}}, "ground_state": {"method": "r²SCAN", "program": "our DFT code", "energy_above_hull_meV_per_atom": 0, "magnetic_order": "none"}, "run_times": {"this_property": ["Our DFT code, r²SCAN single point with Bader charges (4 atoms, 3,456 k-points): 49 s on 4 vCPUs (AMD EPYC)."]}}